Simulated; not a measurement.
{"formula": "Cs2LiCdBr5", "space_group": "Cmc2_1", "property": "effective masses", "method": {"name": "r²SCAN+rVV10 without spin–orbit coupling or phonons, as the bare bands' conductivity masses, averaged over each edge's carriers at 300 K", "program": "The DFT code and BoltzTraP2 26.3.1", "known_error": "We have no test on bands as narrow as its holes', whose masses depend strongly on the functional, and whose real carriers often hop as small polarons, while in our tests the electrons' masses of 12 semiconductors were 8% off HSE06's."}, "notes": ["A carrier's mass is the harmonic mean over directions.", "The distance to the next band is the least at one k-point, among the states within 0.1 eV of the edge.", "Values are capped at 50 mₑ. A heavier mass is only rough, and the interpolation's noise can make it far too light.", "The remaining notes are on the crystal's structure and ground state.", "The gap of a halide in r²SCAN+rVV10 is typically 25 to 35% too narrow, by our tests."], "structure": {"cell": {"a": 4.354, "b": 20.413, "c": 14.1}, "sites": [["Cs", "4a", 0, 0.1103, 0], ["Cs", "4a", 0, 0.1303, 0.3853], ["Li", "4a", 0, 0.4282, 0.2423], ["Cd", "4a", 0, 0.2094, 0.6716], ["Br", "4a", 0, 0.0751, 0.6478], ["Br", "4a", 0, 0.2833, 0.0426], ["Br", "4a", 0, 0.3081, 0.3079], ["Br", "4a", 0, 0.3389, 0.6905], ["Br", "4a", 0, 0.4969, 0.3828]], "relaxed_in": "r²SCAN+rVV10", "starting_structure": "a calculated one from the Alexandria database"}, "values": {"electron_mass_mₑ": 0.48, "electron_masses_by_direction_mₑ": {"along a": 0.39, "along b": 0.52, "along c": 0.58}, "electron_density_of_states_mass_mₑ": 0.47, "effective_density_of_conduction_states_at_300_K_per_cm3": 8.1e+18, "conduction_bottom_at": "Γ", "distance_to_the_next_conduction_band_eV": 0.39, "hole_mass_mₑ": 4.3, "hole_masses_by_direction_mₑ": {"along a": 1.5, "along c": 34, "along b": "over 50"}, "hole_density_of_states_mass_mₑ": 6.5, "effective_density_of_valence_states_at_300_K_per_cm3": 4.1e+20, "valence_top_at": "Γ", "distance_to_the_next_valence_band_eV": 0.0}, "ground_state": {"method": "r²SCAN+rVV10", "program": "dft", "energy_above_hull_meV_per_atom": 32, "magnetic_order": "none"}, "notes_on_the_results": {"notes": ["Holes, whose edge lies at Γ: 1.50 mₑ along a, 34.4 along c and 600 along b, with a harmonic mean of 4.31. Their density-of-states mass, with all bands and valleys, is 6.47 mₑ. At the edge's own wavevector, the next band lies 0.03 eV lower. Among the states within 0.1 eV of the edge, that vertical distance falls to zero."]}, "run_times": {"this_property": ["r²SCAN+rVV10 single point with band energies, 6 runs (18 atoms, 20 k-points): from 27 s (bands at 53 k-points) to 1.9 min (bands at 320 k-points) on 16 vCPUs, summing to 5.0 min.", "r²SCAN+rVV10 single point with band energies (18 atoms, 20 k-points, bands at 1 k-point): 20 s on 4 vCPUs (Intel Xeon).", "BoltzTraP2, band interpolation and Boltzmann transport (18 atoms, 12 bands, 227 irreducible k-points): 8 s on 4 vCPUs (Intel Xeon).", "Together these used 81 vCPU-minutes."]}}